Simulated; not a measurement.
{"formula": "CeIrGeH", "space_group": "P-6m2", "property": "optical response and colour of a metal", "method": {"name": "r²SCAN", "program": "dft", "known_error": "In our tests on 21 metals, its reflectance near 633 nm missed the measured one by 4 percentage points in the median, but by 19 to 28 in copper, TiN and AuAl₂, and in an earlier test by 38 in VN."}, "notes": ["The spectrum is that of independent particles, without local fields or spin–orbit coupling. The free electrons' damping isn't calculated, but taken as 0.1 eV. The transitions between bands are smeared by 0.1 eV, and their lifetimes, which would smooth peaks and dips, are left out.", "A reflectance is a flat surface's at normal incidence, and the colour is that of its mirror reflection in daylight. They and ε are means over polarisations. The film is free-standing and has that mean ε, and the sunlight is AM1.5G. The sphere is far smaller than the wavelength, and a value for a range is a mean over photon energy. The dip is the lowest clear local minimum from 390 to 750 nm, and its place is only rough.", "The lowest plasmon is taken as the first energy at which ε₁ rises through zero with an ε₂ under 2, or under 5 if that zero is sharp. The strongest peak of energy loss can lie far higher. Over 8 eV ε₁ often grazes zero, so the plasmon can be many eV wide, and another zero could have counted. Its energy hasn't been tested against measurement.", "The remaining notes are on the crystal's structure and ground state.", "r²SCAN leaves the 4f electron of trivalent Ce at the Fermi level, which can make an insulator a metal. A partly filled 4f shell has several states in r²SCAN, and a calculation can end in one that is up to 0.1 eV per atom above the lowest."], "structure": {"cell": {"a": 4.421, "c": 3.695}, "sites": [["Ce", "1a", 0, 0, 0], ["Ir", "1d", "1/3", "2/3", 0.5], ["Ge", "1f", "2/3", "1/3", 0.5], ["H", "1c", "1/3", "2/3", 0]], "relaxed_in": "r²SCAN", "starting_structure": "a calculated one from the Alexandria database"}, "values": {"unscreened_plasma_energy_of_free_electrons_eV": 3.86, "least_unscreened_plasma_energy_over_polarisations_eV": 1.55, "polarisation_of_plasmon_and_onset": "along c", "lowest_plasmon_eV": 15.29, "interband_onset_eV": null, "reflectance_percent": {"450 nm": 49, "550 nm": 50, "633 nm": 60, "650 nm": 60}, "permittivity_at_633_nm": {"ε1": -5.5, "ε2": 18}, "dip_in_reflectance": {"wavelength_nm": 400, "reflectance_percent": 34}, "interband_ε2": {"0.5 eV": 33, "0.75 eV": 24, "1 eV": 31, "1.25 eV": 31, "1.5 eV": 35, "2 eV": 16, "3 eV": 8.2, "5 eV": 8.2}, "plasmonic_quality_−ε1/ε2_at_633_nm": 0.31, "colour_CIELAB": {"L*": 77, "a*": 7, "b*": 4, "C*": 8}, "sunlight_absorbed_by_an_opaque_piece_percent": 43, "daylight_through_a_10_nm_film_percent": 33, "width_of_hyperbolic_range_eV": 0.0, "absorption_of_a_small_sphere_in_water_um2_per_um3": {"400 to 700 nm": 18, "700 to 1350 nm": 3.8}, "mean_interband_ε2_from_800_to_2500_nm": 31}, "ground_state": {"method": "r²SCAN", "program": "dft", "energy_above_hull_meV_per_atom": 16, "magnetic_order": "none"}, "notes_on_the_results": {"notes": ["The free electrons' plasma energy is 3.86 eV (1.5 across c and 6.3 along c). The plasmon is given for light polarised along c, where the crystal conducts best. That polarisation's ε₁ first rises through zero at 2.69 eV, but with an ε₂ of 10 that is too damped to count as a plasmon. The lowest zero that is sharp, or has little loss, is the plasmon at 15.29 eV.", "Up to 8 eV, the mean ε₂ of the transitions between bands has local peaks of 39 at 1.4 eV and 16 at 3.9 eV. For light polarised along c, the ε₂ of the transitions between bands is already over 1 at 0.3 eV, the lowest energy that is looked at, so no onset is given. A clear window, in which it stays under 1 just above the plasmon, is looked for only where the plasmon lies under 5 eV.", "At 633 nm, by axis, ε is 0.64 + 18i across c and −18 + 16i along c. Depending on the polarisation, it reflects 52% across c and 76% along c, a contrast of 24 points.", "Between 0.5 and 5 eV, a small sphere of it in water absorbs with its most prominent peak at 2.99 eV, where its cross-section for each volume is 32 μm² per μm³ and ε is −1.9 + 8.3i for the polarisation that absorbs most. By 5 eV that cross-section has risen further, to 54. The sphere's plasmon needs ε₁ near −3.5 and a small ε₂.", "From 0.3 eV, the lowest energy that is looked at, to 2.72 eV, ε₁ is negative for one polarisation and positive for another, and that is the widest of several such stretches. But to count as hyperbolic it has to be larger in size than ε₂ in both, and no such range is 0.05 eV wide. Within that stretch it comes nearest at 0.78 eV, where ε is 23 + 24i across c and −32 + 33i along c.", "Correlation, which makes the electrons of a narrow f band heavier, is left out, so the real plasma energies are probably lower. Its free electrons move almost only along one direction. Such a metal often opens a gap by a Peierls distortion, which needs a larger cell or less symmetry than the relaxation allows. r²SCAN misplaces the f levels of Ce, so the transitions from or to them are unreliable."]}, "run_times": {"this_property": ["r²SCAN single point with independent-particle optics (4 atoms, 1,200 k-points, 60 bands, k·p interpolation between the k-points): 53 s on 4 vCPUs (Intel Xeon)."]}}